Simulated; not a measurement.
{"formula": "LaMn4O(BO3)3", "space_group": "Cm", "property": "magnetocrystalline anisotropy and orbital moments", "method": {"name": "r²SCAN with spin–orbit coupling, in the projected form, by second variation, without the spins' canting", "program": "dft", "known_error": "On insulators with first-row d³ or high-spin d⁵ ions in our tests, it missed the measured anisotropy by up to 0.35 meV per magnetic atom. On eight of those in the DFT code, second variation missed by up to 0.13 meV, which was half of that crystal's measured value, and gave the wrong sign for one with a tiny anisotropy. r²SCAN has no unique form for spins that can tilt. On 60 random magnets with small cells, in the DFT code but with older PAW data and coarser k-meshes, the spin–orbit part in its multicollinear form, which we trust less, differed from the projected form's by a median of 21%, and had the other sign for 6."}, "notes": ["The anisotropy is for 0 K, and includes the dipolar energy.", "The remaining notes are on the crystal's structure and ground state.", "In our tests on oxides of divalent Mn or Ni, the gap in r²SCAN with a U was mostly too narrow, by up to 1.8 eV.", "r²SCAN+U can choose the wrong magnetic order, or give one to a crystal that really has none."], "caution": "Some of these results are doubtful; see the notes after them.", "structure": {"cell": {"a": 7.816, "b": 15.512, "c": 3.447, "beta": 100.25}, "sites": [["La", "2a", -0.0022, 0, -0.0017], ["Mn", "4b", 0.1557, 0.3845, 0.3476], ["Mn", "4b", 0.2968, 0.1783, 0.6775], ["B", "2a", 0.3994, 0, 0.7248], ["B", "4b", 0.4762, 0.3011, 0.1058], ["O", "2a", 0.2223, 0, 0.6032], ["O", "2a", 0.799, 0, 0.4152], ["O", "4b", 0.129, 0.1532, 0.1115], ["O", "4b", 0.3212, 0.3353, 0.9133], ["O", "4b", 0.478, 0.2235, 0.2974], ["O", "4b", 0.4852, 0.0776, 0.7835]], "relaxed_in": "r²SCAN+U (U = 1.7 eV on Mn)", "starting_structure": "a calculated one from the Open Quantum Materials Database"}, "values": {"anisotropy_constant_MJ_per_m3": 0.19, "anisotropy_energy_meV_per_magnetic_atom": 0.06, "easy_axis": "[−0.03 0 1]", "hard_axis": "b", "direction_is_clear_of_the_known_error": false}, "ground_state": {"method": "r²SCAN+U", "program": "dft", "energy_above_hull_meV_per_atom": 40, "magnetic_order": "antiferromagnetic"}, "notes_on_the_results": {"notes": ["In the calculated order, spins are parallel out to 3.45 Å, and opposed in all of the Mn1–Mn2 pairs at 3.51 Å and in all of the Mn1–Mn1 pairs at 3.58 Å. An element's sites are numbered as they come in the structure. The real crystal's pattern can be another.", "Spin–orbit coupling is added to the collinear state by second variation. In r²SCAN the spin moments within atomic spheres are Mn1 ±4.17, Mn2 ±4.21, O3 ±0.04, O5 ±0.05, O6 ±0.07 μB. This calculation leaves out the U, so its moments and gap differ from the ground state's. Without spin–orbit coupling, and on a rough k-mesh, the gap is about 2.4 eV.", "The easiest direction comes out as [−0.03 0 1]. Spins along [1 0 0.56] cost 0.060 meV per magnetic atom more, and along b, the hardest, 0.210. The barrier between the first two is K = 0.187 MJ/m³. In our tests on insulators semilocal functionals have missed by as much as this K, so which direction is easiest is in some doubt.", "In meV per magnetic atom, the energy along [1 0 0.56] less that along [−0.03 0 1] is made of +0.012 from spin–orbit coupling in second variation and +0.048 from the dipolar fields between the atoms (without a sample's shape). Half the change in each element's spin–orbit energy is La +0.001, Mn +0.012, B +0.000, O +0.000. That splits what two elements cause together equally between them, and would add up to the first part if second order were exact.", "Orbital moments projected on orthogonalised (Löwdin) atomic orbitals are all under 0.002 μB.", "The dipolar part is summed over the spin density of the run without spin–orbit coupling. It leaves out each atom's field on itself, taking an atom to be all the points that lie nearest to it. With touching spheres as the atoms, it would be +0.045 meV per magnetic atom, in place of +0.048.", "In its projected form, r²SCAN sees the spin density only along the direction that is being tested, so a tilt of the spins away from that direction has no exchange field. Symmetry lets the spins cant when they lie along some of these directions. The projected form leaves out the energy of that canting, which can exceed the whole anisotropy, and reverse its sign. Second variation in the multicollinear form, which includes canting but can also give an ion a false anisotropy, above all one of spin ½, would make the whole energy along [1 0 0.56] less that along [−0.03 0 1] +0.064 meV per magnetic atom, in place of +0.060.", "The finest k-mesh has 384 points, with a smearing of 0.05 eV. The directions are compared by their free energies at that smearing. The PAW data and the cutoff, of 594 eV, are the defaults of the DFT code."]}, "run_times": {"this_property": ["r²SCAN single point (18 atoms, 48 k-points, spin-polarised): 40 s on 4 vCPUs (Intel Xeon).", "NumPy and SciPy, dipolar sum over the spin density: 10 s on 4 vCPUs (Intel Xeon).", "r²SCAN single point with force-theorem magnetic anisotropy, continued from the converged state, 3 runs (18 atoms, 48 k-points, spin-polarised): from 1.8 min to 8.2 min (384-point k-mesh for the non-self-consistent bands) on 4 vCPUs (Intel Xeon), summing to 17 min.", "Together these used 73 vCPU-minutes."]}}